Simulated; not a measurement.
{"formula": "MnIBr", "space_group": "P2_1/c", "property": "band gap", "method": {"name": "HSE06, without phonons or spin–orbit coupling, but for the values that name the coupling", "program": "dft", "known_error": "We have no test on such magnets, and in our tests on 44 magnetic insulators of 3d metals HSE06 missed the measured gap by 0.7 eV on average."}, "notes": ["Whether the gap is direct is judged in the zone of the magnetic cell, which is twice as large as the crystal's primitive cell and folds its bands.", "Excitations within a partly filled d shell can absorb light far below this gap.", "That is with the moments along c, and is only an estimate, since a magnet's band edges may be other states in the two methods.", "The remaining notes are on the crystal's structure and ground state.", "r²SCAN+U+rVV10 can choose the wrong magnetic order, or give one to a crystal that really has none."], "structure": {"cell": {"a": 6.682, "b": 7.987, "c": 6.942, "beta": 92.1}, "sites": [["Mn", "4e", 0.0013, 0.1248, 0.2436], ["I", "4e", 0.2588, 0.1214, 0.5915], ["Br", "4e", 0.2182, 0.6288, 0.5914]], "relaxed_in": "r²SCAN+U+rVV10 (U = 1.7 eV on Mn)", "starting_structure": "a calculated one from the Alexandria database"}, "values": {"band_gap_eV": 3.58, "gap_type": "direct", "least_direct_gap_eV": 3.58, "band_gap_with_spin_orbit_eV": 3.53, "sizes_of_the_largest_moments_within_atomic_spheres_μB": {"Mn": 4.56}}, "ground_state": {"method": "r²SCAN+U+rVV10", "program": "dft", "energy_above_hull_meV_per_atom": 8, "band_gap_eV": 3.07, "band_gap_with_spin_orbit_eV": 3.02, "magnetic_order": "antiferromagnetic"}, "notes_on_the_results": {"notes": ["The gap with spin–orbit coupling is HSE06's, less the 0.05 eV that the coupling takes from the gap in r²SCAN+U+rVV10 on this structure."]}, "run_times": {"this_property": ["HSE06 single point with band energies (24 atoms, 8 k-points, bands at 5 k-points, spin-polarised): 49 s on 32 vCPUs (Intel Xeon)."]}}